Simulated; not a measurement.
{"formula": "Cs2AmF8", "space_group": "I4/mmm", "property": "band gap", "method": {"name": "HSE06, without phonons or spin–orbit coupling", "program": "our DFT code", "known_error": "We have no test on such magnets, and in our tests on four magnetic dioxides of actinides HSE06 missed the measured gap by 0.3 eV on average."}, "notes": ["The least direct gap is taken within one spin.", "With americium this gap may depend on the code: in our one test, of its diiodide, VASP's was 0.4 eV narrower than our DFT code's.", "Spin–orbit coupling, which is left out, splits a partly filled f shell, and may change this gap markedly.", "Coordinates of k are in the reciprocal axes of the conventional cell.", "The remaining notes are on the crystal's structure and ground state.", "Nearly all the compounds of Am from which the hull is built are copies of like elements' compounds, so a missing competing phase is likelier than usual.", "A partly filled 5f shell has several states in r²SCAN, and a calculation can end in one that is up to 0.1 eV per atom above the lowest, with another gap and another ranking of the magnetic orders. In our tests against measurement, r²SCAN bound trivalent americium too weakly, by about 0.8 eV for each Am atom, and tetravalent by 0.4. So it can make americium divalent where it really isn't.", "r²SCAN puts the filled 5f levels of americium too high and the empty ones too low, so the real gap may be much wider than r²SCAN's, as it was by 1.5 to 2 eV in our tests of three dioxides.", "r²SCAN can choose the wrong magnetic order, or give one to a crystal that really has none."], "caution": "The crystal's structure or ground state is in some doubt; see the notes after the results.", "structure": {"cell": {"a": 7.07, "c": 11.067}, "sites": [["Cs", "4d", 0, 0.5, 0.25], ["Am", "2a", 0, 0, 0], ["F", "16m", 0.1727, 0.1727, 0.1102]], "relaxed_in": "r²SCAN", "starting_structure": "a guess, made by putting other elements into another crystal's structure, with its cell estimated from like compounds, by learned potentials and a fit to DFT's volumes"}, "values": {"band_gap_eV": 2.48, "gap_type": "indirect", "valence_top_at": "Γ", "conduction_bottom_at": "zone-boundary point k = (0, 0, 1)", "least_direct_gap_eV": 2.52, "least_direct_gap_at": "zone-boundary point k = (0, 0, 1)", "band_gap_with_spin_orbit_eV": null}, "ground_state": {"method": "r²SCAN", "program": "our DFT code", "energy_above_hull_meV_per_atom": 29, "band_gap_eV": 1.32, "band_gap_with_spin_orbit_eV": 1.36, "magnetic_order": "ferromagnetic", "kind_of_order_is_decided_in_this_method": false}, "notes_on_the_results": {"notes": ["Both edges belong to the majority spin.", "HSE06 with spin–orbit coupling isn't set up here for magnets. The change that the coupling makes in r²SCAN would leave a gap of 2.51 eV, but what it does to this partly filled shell there needn't hold in HSE06.", "The remaining notes are on the crystal's structure and ground state.", "The ground state's moments on americium are the spins alone, without the orbital moments that spin–orbit coupling brings. The real moments on americium, and their order, may be quite different, or they may vanish.", "The magnetic order is undecided, since the lowest states are too close to rank with confidence. The spins lie 7.1 Å or more apart and hardly couple, so they would be paramagnetic at all but the lowest temperatures.", "The gap depends on the order: in r²SCAN and on the same k-points, another state, with opposed spins and no net moment, has a gap that is 0.08 eV wider."]}, "run_times": {"this_property": ["Our DFT code, HSE06 single point with band energies (11 atoms, 3×3×3 k-mesh, bands at 5 k-points, spin-polarised): 83 s on 16 vCPUs (AMD EPYC).", "Our DFT code, PBEsol+U single point, 2 runs (11 atoms, 2×2×2 k-mesh, spin-polarised): 9 to 10 s each on 4 vCPUs (Intel Xeon).", "Our DFT code, PBEsol+U search for the lowest filling of the orbitals (11 atoms, 2×2×2 k-mesh, spin-polarised, light settings): 58 s on 4 vCPUs (Intel Xeon).", "Our DFT code, HSE06 single point (11 atoms, 3×3×3 k-mesh, spin-polarised): 72 s on 16 vCPUs (Intel Xeon).", "Together these used 46 vCPU-minutes."]}}